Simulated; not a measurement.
{"formula": "Na2ScSbS4", "space_group": "Imma", "property": "electric field gradients and quadrupole couplings", "method": {"name": "r²SCAN", "program": "dft", "known_error": "In our tests on 74 crystals, 83 quadrupole couplings of various elements lay typically 10% from the measured ones, and within 25% four times in five, though small ones can be far off."}, "notes": ["The gradients are for atoms at rest. Vzz is the tensor's principal value of largest size. A coupling is the size of eQVzz/h, for the isotope's tabulated quadrupole moment Q (Stone, IAEA, INDC(NDS)-0833, 2021). A site's number counts its element's sites in the structure's order.", "Spin–orbit coupling is left out, which can move the gradients at and beside Sb. In our tests it moved some heavy elements' by next to nothing, and Bi's in Bi₂Se₃ by over half.", "The remaining notes are on the crystal's structure and ground state.", "The gap in r²SCAN is typically 20 to 30% too narrow, by our tests."], "structure": {"cell": {"a": 7.754, "b": 7.909, "c": 11.111}, "sites": [["Na", "4a", 0, 0, 0], ["Na", "4c", 0.25, 0.25, 0.25], ["Sc", "4d", 0.25, 0.25, 0.75], ["Sb", "4b", 0, 0, 0.5], ["S", "8h", 0, 0.0246, 0.7449], ["S", "8i", 0.2437, 0.25, 0.5146]], "relaxed_in": "r²SCAN", "starting_structure": "a calculated one from the Alexandria database"}, "values": {"sites": {"Na1": {"Vzz_1e21_V_per_m2": 0.179, "asymmetry": 0.79, "isotope": "23Na", "quadrupole_coupling_size_MHz": 0.451, "highest_NQR_line_MHz": 0.248}, "Na2": {"Vzz_1e21_V_per_m2": -0.171, "asymmetry": 0.51, "isotope": "23Na", "quadrupole_coupling_size_MHz": 0.43, "highest_NQR_line_MHz": 0.224}, "Sc": {"Vzz_1e21_V_per_m2": -0.84, "asymmetry": 0.56, "isotope": "45Sc", "quadrupole_coupling_size_MHz": 4.49, "highest_NQR_line_MHz": 0.931}, "Sb": {"Vzz_1e21_V_per_m2": -2.13, "asymmetry": 0.21, "Vzz_axis": "at 43° to its shortest bond (to S)", "isotope": "121Sb", "quadrupole_coupling_size_MHz": 28.0, "highest_NQR_line_MHz": 8.33}, "S1": {"Vzz_1e21_V_per_m2": 5.42, "asymmetry": 0.29, "isotope": "33S", "quadrupole_coupling_size_MHz": 9.09, "highest_NQR_line_MHz": 4.61}, "S2": {"Vzz_1e21_V_per_m2": -5.49, "asymmetry": 0.2, "isotope": "33S", "quadrupole_coupling_size_MHz": 9.21, "highest_NQR_line_MHz": 4.64}}}, "ground_state": {"method": "r²SCAN", "program": "dft", "energy_above_hull_meV_per_atom": 38, "magnetic_order": "none"}, "notes_on_the_results": {"notes": ["By Löwdin's projections, Sb's p orbital along the axis of Vzz holds 0.76 electrons, and the two across it 0.73 each on average. These counts move charge from anions to cations, so they compare only between sites with like neighbours, and to about 0.03 electron. In our tests an imbalance of under 0.2 electron followed the gradient poorly."]}, "run_times": {"this_property": ["r²SCAN single point with electric field gradients (16 atoms, 5×5×5 k-mesh): 20 s on 4 vCPUs (Intel Xeon).", "r²SCAN single point (16 atoms, 5×5×5 k-mesh): 30 s on 4 vCPUs (Intel Xeon).", "Together these used 3.3 vCPU-minutes."]}}